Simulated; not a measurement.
{"formula": "HfRuIr6", "space_group": "P4/mmm", "property": "electric field gradients and quadrupole couplings", "method": {"name": "r²SCAN", "program": "dft", "known_error": "These runs use's own PAW data, which differ from the ground state's."}, "notes": ["The gradients are for atoms at rest. Vzz is the tensor's principal value of largest size. A coupling is the size of eQVzz/h, for the isotope's tabulated quadrupole moment Q (Stone, IAEA, INDC(NDS)-0833, 2021). A site's number counts its element's sites in the structure's order.", "Spin–orbit coupling is left out, which can move the gradients at and beside Hf and Ir. In our tests it moved some heavy elements' by next to nothing, and Bi's in Bi₂Se₃ by over half."], "caution": "Some of these results are doubtful; see the notes after them.", "structure": {"cell": {"a": 5.514, "c": 3.876}, "sites": [["Hf", "1a", 0, 0, 0], ["Ru", "1c", 0.5, 0.5, 0], ["Ir", "2f", 0, 0.5, 0], ["Ir", "4k", 0.2598, 0.2598, 0.5]], "relaxed_in": "r²SCAN", "starting_structure": "a calculated one from the Alexandria database"}, "values": {"sites": {"Hf": {"Vzz_1e21_V_per_m2": -0.7, "asymmetry": 0.0, "isotope": "177Hf", "quadrupole_coupling_size_MHz": 57.4, "highest_NQR_line_MHz": 12.3}, "Ru": {"Vzz_1e21_V_per_m2": 2.06, "asymmetry": 0.0, "isotope": "101Ru", "quadrupole_coupling_size_MHz": 22.9, "highest_NQR_line_MHz": 6.86}, "Ir1": {"Vzz_1e21_V_per_m2": -4.28, "asymmetry": 0.02, "Vzz_axis": "along c", "isotope": "191Ir", "quadrupole_coupling_size_MHz": 84.4, "highest_NQR_line_MHz": 42.2}, "Ir2": {"Vzz_1e21_V_per_m2": 1.01, "asymmetry": 0.88, "Vzz_axis": "at right angles to c", "isotope": "191Ir", "quadrupole_coupling_size_MHz": 19.9, "highest_NQR_line_MHz": 11.2}}}, "ground_state": {"method": "r²SCAN", "program": "dft", "energy_above_hull_meV_per_atom": 61, "magnetic_order": "none"}, "notes_on_the_results": {"notes": ["At Ir2, a coarser mesh of k-points changes the gradient by 14%.", "By Löwdin's projections in the DFT code, Ir1's d orbitals hold 7.87 electrons, and dxy + dx²−y² − (dxz + dyz)/2 − dz² is +0.04, with z along the axis of Vzz; Ir2's d orbitals hold 7.87 electrons, and dxy + dx²−y² − (dxz + dyz)/2 − dz² is −0.03, with z along the axis of Vzz. These counts move charge from anions to cations, so they compare only between sites with like neighbours, and to about 0.03 electron. A positive imbalance makes Vzz more positive, but uneven p orbitals, which aren't counted, often outweigh it.", "The gradient at Ir1 and Ir2 is less sure than the known error says.", "At Hf and Ru, a coarser mesh of k-points may change the gradient by up to a quarter, or by 0.04 × 10²¹ V/m² where it is small.", "Where the asymmetry is near 1, Vzz's sign and axis say little."]}, "run_times": {"this_property": ["r²SCAN single point with electric field gradients (8 atoms, 3,328 k-points): 1.7 min on 4 vCPUs (Intel Xeon).", "r²SCAN single point with electric field gradients on a coarser k-mesh as a check (8 atoms, 1,568 k-points): 31 s on 4 vCPUs (Intel Xeon).", "r²SCAN single point (8 atoms, 784 k-points): 26 s on 4 vCPUs (AMD EPYC).", "Together these used 11 vCPU-minutes."]}}